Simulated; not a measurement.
{"formula": "CoAl6Ge2", "space_group": "P-62m", "property": "electron–phonon coupling and superconductivity", "method": {"name": "Harmonic phonons and their coupling to the electrons by linear response in r²SCAN, without spin–orbit coupling, and then the isotropic Eliashberg equations, with an assumed μ* of 0.13, the conventional value (arXiv:cond-mat/9604124), which we take at the phonons' root mean square energy", "program": "dft", "known_error": "In our tests on 39 superconductors it gave 0.3 to 5.5 times the measured transition temperature, and typically 1.3 times, on 20 its λ was typically 1.5 times the value inferred from experiment, and a few metals that hardly superconduct, or don't, got transitions of up to 12 K."}, "notes": ["The mesh of phonons stands for a supercell 11 Å wide. The electrons' smearing of 0.4 eV, with which the phonons were calculated, can hide a weak charge-density wave. For the sums over the Fermi surface, the phonons and their coupling were interpolated onto a much denser mesh.", "The anisotropic transition temperature is from equations that let the gap vary over the Fermi surface, and follow the density of states away from the Fermi level.", "A transition temperature of zero means that none was found down to 0.1 K.", "The remaining notes are on the crystal's structure and ground state.", "r²SCAN puts the magnetic metals Cr, Fe and Co too low in energy beside many of their compounds, so one that has been made can seem unstable, most of all where that element is among its competing phases."], "caution": "Some of these results are doubtful; see the notes after them.", "values": {"electron_phonon_coupling_lambda": 0.33, "lambda_by_the_element_that_moves": {"Co": 0.03, "Al": 0.19, "Ge": 0.11}, "three_lowest_branches_share_of_lambda_percent": 27, "most_strongly_coupled_share_of_the_zone_that_gives_half_of_lambda_percent": 38, "superconducting_temperature_K": 0.0, "superconducting_temperature_at_other_mu_star_K": {"0.10": 0.18, "0.16": 0}, "superconducting_temperature_anisotropic_K": 0.11, "sommerfeld_coefficient_with_phonon_enhancement_mJ_per_K2_per_mol_of_formula_units": 4.8, "states_of_both_spins_at_fermi_level_per_eV_per_atom": 0.17, "plasma_energy_eV": 5.0, "root_mean_square_fermi_speed_1e6_m_per_s": 0.93, "coupling_weighted_logarithmic_mean_phonon_energy_meV": 17, "coupling_weighted_root_mean_square_phonon_energy_meV": 23, "lambda_times_mean_square_phonon_energy_meV2": 170, "phonon_energy_below_which_half_of_lambda_lies_meV": 17, "highest_phonon_energy_meV": 46}, "structure": {"cell": {"a": 6.615, "c": 3.74}, "sites": [["Co", "1a", 0, 0, 0], ["Al", "3f", 0.3665, 0, 0], ["Al", "3g", 0.7607, 0, 0.5], ["Ge", "2d", "1/3", "2/3", 0.5]], "relaxed_in": "r²SCAN", "starting_structure": "a calculated one from the Alexandria database"}, "ground_state": {"method": "r²SCAN", "program": "dft", "energy_above_hull_meV_per_atom": 65, "magnetic_order": "none"}, "notes_on_the_results": {"notes": ["With an eighth of the points on the mesh for the Fermi surface, λ comes out 1% lower. The full mesh's density of states is within 3% of the converged one. The phonons' own mesh wasn't refined. At q = (0, 0, 0.5) and q = (0.5, 0, 0.5) in the reciprocal axes of the cell that is given, where a distortion would double the primitive cell, the phonons are merely interpolated, so an instability there could be missed."]}, "run_times": {"this_property": ["r²SCAN single point, 2 runs (9 atoms): 6 s (96 k-points) and 15 s (832 k-points) on 4 vCPUs (AMD EPYC).", "r²SCAN relaxation (9 atoms, 360 k-points, 3 steps): 14 s on 4 vCPUs (AMD EPYC).", "r²SCAN DFPT electron–phonon coupling with its ground state, Boltzmann resistivity and Eliashberg equations (9 atoms, 324 k-points, 12-point q-mesh, 6,144-point fine k- and q-mesh): 17 min on 16 vCPUs (AMD EPYC).", "Together these used 4.5 vCPU-hours."]}}